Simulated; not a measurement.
{"formula": "BaIrO3", "space_group": "Pm-3m", "property": "relaxed structure and ground state", "method": {"name": "SCAN", "program": "VASP 6.6.1", "in_general": "The crystal is relaxed with density functional theory in VASP, a plane-wave PAW code, using SCAN, a meta-GGA functional, with spin. DFT starts from a learned potential's guess (PET-MAD or PET-OMat) where that lies near the starting structure, and from the starting structure too where the guess goes far. A few collinear magnetic orders are tried wherever a moment survives, and the relaxation keeps the starting symmetry unless such an order lowers it. All this is at 0 K, for perfectly ordered crystals, without zero-point energy, spin–orbit coupling, a Hubbard U or long-range dispersion forces. VASP gives the energies, forces and stresses, and our own optimiser moves the atoms and the cell, with the stress corrected for the finite cutoff.", "caveats": ["The ground state's runs didn't search the filling of the open d or f shell, so a state of lower energy, perhaps with a gap, may have been missed."]}, "values": {"volume_Å3_per_atom": 12.98, "density_g_per_cm3": 9.66, "formation_energy_eV_per_atom": -1.728, "band_gap_eV": 0.0, "magnetic_order": "antiferromagnetic", "net_spin_moment_μB_per_formula_unit": 0.0, "largest_atomic_spin_moment_μB": 0.29}, "structure": {"cell": {"a": 4.018}, "sites": [["Ba", "1a", 0, 0, 0], ["Ir", "1b", 0.5, 0.5, 0.5], ["O", "3c", 0, 0.5, 0.5]], "relaxed_in": "SCAN", "starting_structure": "a calculated one from the Materials Project", "before_relaxation": {"space_group": "Pm-3m", "cell": {"a": 4.077}, "sites": [["Ba", "1a", 0, 0, 0], ["Ir", "1b", 0.5, 0.5, 0.5], ["O", "3c", 0, 0.5, 0.5]]}}, "notes_on_the_results": {"notes": ["Relaxed BaIrO₃: space group Pm-3m, 5 atoms in the primitive cell, 12.98 Å³ per atom, 9.66 g/cm³", "Neighbours: Ba has 12 O at 2.84 Å [BaO₁₂ cuboctahedron]. Ir has 6 O at 2.01 Å [IrO₆ octahedron]. O has 2 Ir at 2.01 Å (180° apart) and 4 Ba at 2.84 Å. The shortest Ba–Ir distance is 3.48 Å.", "Formation energy: −1.728 eV per atom, from bcc Ba (space group Im-3m), fcc Ir (space group Fm-3m) and O₂ molecules.", "Magnetism: undecided, since the lowest states are too close to rank with confidence. One has a net moment of 0.5 μB per formula unit, and the results here are for another, which is antiferromagnetic, with no net moment. Spins are opposed in 1/3 of the Ir–Ir pairs at 4.02 Å and in 2/3 at 5.68 Å. The spins form alternating (100) layers, 4.0 Å apart. The pairs that O bridges at over 140° are Ir–O–Ir at 4.02 Å (180°), 1/3 opposed. The moments within atomic spheres, whose radii are about 0.4 of each atom's shortest bond and so grow with it, are Ir ±0.29; O ±0.10 and 0.00 μB.", "This is the lowest state found from ten collinear starts. On the structure relaxed from parallel spins, rougher runs with fewer k-points give the states these energies in meV per Ir, by the share of Ir–Ir pairs that are opposed: parallel, 0; this order (1/3 at 4.02 Å), +0.4; no moments, +1.7. With each relaxed and with the full k-points, this state lies 5.5 meV per Ir below parallel spins.", "This order strains the crystal by up to 0.3%, which is averaged out in the structure above.", "Band gap (SCAN): none, so it is a metal. The density of states at the Fermi level, averaged over about 0.1 eV, is 0.58 per eV per atom."]}, "run_times": {"this_calculation": ["The learned potential PET-MAD, first guess at the structure, which DFT may not use (5 atoms): 11 s on 4 vCPUs (AMD EPYC).", "VASP, SCAN single point, 23 runs: from 22 s (5 atoms, 256 k-points, light settings) to 6.0 min (20 atoms, 64 k-points, spin-polarised, light settings) on 4 vCPUs (Intel Xeon), summing to 46 min.", "VASP, SCAN single point (10 atoms, 432 k-points, spin-polarised): 2.4 min on 16 vCPUs (Intel Xeon).", "The learned potential PET-OMat, finite-difference Hessian to precondition DFT's relaxation, 4 runs: from 8 s (10 atoms) to 10 s (5 atoms) on 4 vCPUs (Intel Xeon), summing to 35 s.", "VASP, SCAN relaxation, 2 runs (5 atoms, 500 k-points, spin-polarised, 3 steps): 3.1 to 3.4 min each on 4 vCPUs (Intel Xeon).", "VASP, SCAN relaxation, 2 runs (10 atoms, spin-polarised): 5.0 min (144 k-points, 4 steps) and 10 min (432 k-points, 3 steps) on 16 vCPUs (AMD EPYC).", "VASP, SCAN single point with band energies (10 atoms, 432 k-points, bands at 93 k-points, spin-polarised): 9.1 min on 16 vCPUs (AMD EPYC).", "Together these used 11 vCPU-hours."]}}